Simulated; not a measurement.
{"formula": "Cs3Mn3V4O16", "space_group": "P-1", "property": "band gap and magnetic moments under pressure", "method": {"name": "r²SCAN+U (U = 1.7 eV on Mn and 1 eV on V), from cells of slightly less and more volume with the shape and atoms relaxed, at 0 K", "program": "dft", "known_error": "In our tests of r²SCAN on nine mostly stiff crystals without moments, the gap's dE/d ln V was on average 1.0 eV from the measured one and its dE/dP 7 meV per GPa, though a soft crystal's error per GPa can be many times that, and those tests say nothing of a magnet's slopes."}, "notes": ["The remaining notes are on the crystal's structure and ground state.", "In our tests on oxides, the gap in r²SCAN with a U missed measured ones by 0.5 eV on average, and was about as often too wide as too narrow.", "r²SCAN+U can choose the wrong magnetic order, or give one to a crystal that really has none."], "caution": "The crystal's structure or ground state is in some doubt; see the notes after the results.", "values": {"gap_slope_with_pressure_meV_per_GPa": -30.4, "gap_slope_with_log_volume_eV": 1.05, "least_direct_gap_slope_with_log_volume_eV": 1.04, "log_moment_slope_with_log_volume": 0.07, "hydrostatic_bulk_modulus_GPa": 34.4}, "structure": {"cell": {"a": 5.208, "b": 7.494, "c": 11.545, "alpha": 77.85, "beta": 89.85, "gamma": 82.47}, "sites": [["Cs", "1a", 0, 0, 0], ["Cs", "2i", 0.1223, 0.261, 0.4829], ["Mn", "1e", 0.5, 0.5, 0], ["Mn", "2i", 0.0095, 0.4399, 0.1314], ["V", "2i", 0.4708, 0.8669, 0.7676], ["V", "2i", 0.4747, 0.328, 0.7631], ["O", "2i", 0.1714, 0.4536, 0.746], ["O", "2i", 0.1958, 0.3876, 0.9922], ["O", "2i", 0.2132, 0.2359, 0.2332], ["O", "2i", 0.3041, 0.7292, 0.8705], ["O", "2i", 0.3408, 0.6049, 0.1304], ["O", "2i", 0.3453, 0.8942, 0.6347], ["O", "2i", 0.3839, 0.6389, 0.3634], ["O", "2i", 0.4533, 0.0858, 0.8115]], "relaxed_in": "r²SCAN+U (U = 1.7 eV on Mn and 1 eV on V)", "starting_structure": "a measured one from the Crystallography Open Database"}, "ground_state": {"method": "r²SCAN+U", "program": "dft", "energy_above_hull_meV_per_atom": 0, "band_gap_eV": 1.06, "magnetic_order": "ferromagnetic", "kind_of_order_is_decided_in_this_method": false}, "notes_on_the_results": {"notes": ["With 2% less and more volume (steps of 0.02 in ln V), and the shape and atoms relaxed, in the same magnetic order, the pressure changes by +0.77 and −0.60 GPa, which is a bulk modulus of 34.4 GPa. Each 1% of volume changes a by 0.24%, b by 0.16% and c by 0.62%, and the angles too.", "The r²SCAN+U gap changes by −18 meV when squeezed and by +24 meV when stretched, so dE/d ln V is 1.05 eV and dE/dP is −30.4 meV per GPa.", "The gap stays direct, so the least direct gap has nearly the same slope.", "The integral of the spin density's size, which is 0.49 μB per atom, changes by −0.14% when squeezed and by +0.12% when stretched, so d ln m/d ln V is 0.07. The net moment doesn't change.", "The remaining notes are on the crystal's structure and ground state.", "The magnetic order is undecided, since the lowest states are too close to rank with confidence."]}, "run_times": {"this_property": ["r²SCAN+U relaxation in a fixed cell, 9 runs (26 atoms, 105 k-points, spin-polarised): from 52 s (2 steps) to 3.2 min (8 steps) on 16 vCPUs (AMD EPYC), summing to 19 min.", "r²SCAN+U single point with band energies, 3 runs (26 atoms, 105 k-points, bands at 44 k-points, spin-polarised): 48 to 54 s each on 16 vCPUs (AMD EPYC), summing to 2.5 min.", "Together these used 5.8 vCPU-hours."]}}